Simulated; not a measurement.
{"formula": "Sc6CrS8", "space_group": "I4/mmm", "property": "plasma frequency and Fermi velocity", "method": {"name": "r²SCAN", "program": "The DFT code and BoltzTraP2 26.3.1", "known_error": "In our tests on 28 metals, its plasma frequencies missed the measured ones by 13% in the median and were mostly too high, most of all in the magnets Fe and FeSn, at 1.7 and 2.6 times the measured."}, "notes": ["BoltzTraP2 interpolated the bands from 1183 irreducible k-points. The sums over the Fermi surface are at 300 K, without spin–orbit coupling. The plasma frequency is Drude's, unscreened. All electrons are taken to have one mean free path λ, which isn't calculated. Correlations that make electrons heavier are left out.", "These are the figures of the magnetic order that is given, and can change much with that order.", "The remaining notes are on the crystal's structure and ground state.", "Without a U, r²SCAN can turn an insulating sulfide or selenide with moments into a metal, as r²SCAN did GaV₄S₈ in our tests, though most such metals had no gap in HSE06 either.", "r²SCAN can give a metal moments that are too large, or that the real one lacks, and can choose the wrong order.", "r²SCAN puts the magnetic metals Cr, Fe and Co too low in energy beside many of their compounds, so this crystal's energy above the hull may be too high."], "structure": {"cell": {"a": 7.304, "c": 10.435}, "sites": [["Sc", "4c", 0, 0.5, 0], ["Sc", "8f", 0.25, 0.25, 0.25], ["Cr", "2a", 0, 0, 0], ["S", "4d", 0, 0.5, 0.25], ["S", "4e", 0, 0, 0.2592], ["S", "8h", 0.2401, 0.2401, 0]], "relaxed_in": "r²SCAN", "starting_structure": "a calculated one from the Alexandria database"}, "values": {"plasma_frequency_eV": 4.29, "rms_fermi_velocity_1e5_m_per_s": 6.71, "resistivity_times_mean_free_path_1e-16_ohm_m2": 18.9, "lowest_plasma_frequency_eV": 4.26, "highest_plasma_frequency_eV": 4.3, "resistivity_times_mean_free_path_along_best_axis_1e-16_ohm_m2": 18.8, "resistivity_times_mean_free_path_along_worst_axis_1e-16_ohm_m2": 18.9, "spin_polarisation_of_current_percent": -8}, "ground_state": {"method": "r²SCAN", "program": "dft", "energy_above_hull_meV_per_atom": 68, "magnetic_order": "ferromagnetic", "kind_of_order_is_decided_in_this_method": false}, "notes_on_the_results": {"notes": ["The plasma frequency is 4.30 eV in the ab plane and 4.26 along c, with a root mean square of 4.29.", "The resistivity times λ is 18.9 × 10⁻¹⁶ Ω m² in the ab plane and 18.8 along c, with a harmonic mean of 18.9.", "The mean plasma frequency is 2.91 eV for the majority spin and 3.15 eV for the minority spin, which add in squares. In these sums the two spins have 0.14 and 0.15 states per eV and atom, with root-mean-square velocities of 6.65 and 6.75 × 10⁵ m/s. With one relaxation time, the current's spin polarisation is 8%, in favour of the minority spin.", "The remaining notes are on the crystal's structure and ground state.", "The crystal's relaxation began in space group Fm-3m with 15 atoms in the primitive cell, and didn't keep that symmetry."]}, "run_times": {"this_property": ["r²SCAN single point with band energies, 10 runs (15 atoms, 7×7×7 k-mesh, spin-polarised): from 17 s (bands at 40 k-points) to 49 s (bands at 480 k-points) on 16 vCPUs (AMD EPYC), summing to 6.2 min.", "BoltzTraP2, band interpolation and Boltzmann transport, 5 runs (15 atoms, 14 bands): from 7 s (40 irreducible k-points) to 18 s (1,183 irreducible k-points) on 4 vCPUs (Intel Xeon), summing to 53 s.", "Together these used 1.7 vCPU-hours."]}}